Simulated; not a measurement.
{"formula": "Sc6Zn2In", "space_group": "Immm", "property": "relaxed structure and formation energy", "method": {"name": "r²SCAN", "program": "dft", "known_error": "On alloys and other crystals with few anions or none in our tests, it missed measured formation enthalpies by 0.05 eV per atom and volumes by 1.5% on average. Its competing phases and elements may have used any of our builds. Put on one zero, their energies agreed within 0.13 meV per atom in nine of ten, but about one magnetic run in fifty ended in another state."}, "notes": ["A learned potential took the relaxation's first steps, and DFT finished it. No distortion of lower symmetry was looked for, except any that an order of spins or orbitals brings, so the crystal may be unstable against one.", "The hull is built from a list of measured and predicted phases of these elements, in the same method. Most of those were relaxed by a learned potential and then loosely by DFT, which in a few left the potential's cell as it was.", "In our tests the cohesive energies of 22 transition metals missed by 0.4 eV per atom on average, and a compound carries its elements' errors in proportion.", "The states at the Fermi level are averaged over about 0.1 eV.", "A label such as Sc1 counts that element's sites, in the structure's order.", "The formation energy is relative to hcp Sc (ferromagnetic in r²SCAN, unlike the real metal; the moments lower that metal by about 40 meV per Sc atom), hcp Zn and tetragonal In.", "Our list of phases has no other structure of this formula, so none was compared."], "structure": {"cell": {"a": 9, "b": 8.978, "c": 9.834}, "sites": [["Sc", "8l", 0, 0.2051, 0.183], ["Sc", "8m", 0.2941, 0, 0.2394], ["Sc", "8n", 0.3102, 0.2816, 0], ["Zn", "4e", 0.1452, 0, 0], ["Zn", "4i", 0, 0, 0.3774], ["In", "2b", 0, 0.5, 0.5], ["In", "2d", 0.5, 0, 0.5]], "relaxed_in": "r²SCAN", "before_relaxation": {"source": "a calculated one from the Alexandria database", "space_group": "Immm", "cell": {"a": 9.031, "b": 9.146, "c": 9.649}, "sites": [["Sc", "8l", 0, 0.2141, 0.1846], ["Sc", "8m", 0.2923, 0, 0.2421], ["Sc", "8n", 0.3127, 0.2776, 0], ["Zn", "4e", 0.141, 0, 0], ["Zn", "4i", 0, 0, 0.3731], ["In", "2b", 0, 0.5, 0.5], ["In", "2d", 0.5, 0, 0.5]]}}, "values": {"formation_energy_eV_per_atom": -0.3, "energy_above_hull_meV_per_atom": 58, "cohesive_energy_eV_per_atom": 3.58, "band_gap_eV": 0.0, "states_at_fermi_level_per_eV_per_atom": 0.74, "unenhanced_sommerfeld_coefficient_mJ_per_K2_per_mol_of_atoms": 1.75, "density_g_per_cm3": 4.31, "volume_Å3_per_atom": 22.07, "magnetic_order": "none", "dimensions_of_bonding": 3, "is_polar": false, "nearest_neighbours_Å": {"Zn–Zn": 2.41, "Sc–Zn": 2.65, "Sc–In": 3.0}, "neighbours": {"Sc1": "3 Zn (1 at 2.65 and 2 at 2.89 Å), 1 In at 3.20 Å and 10 Sc at 3.27 to 3.68 Å", "Sc2": "2 Zn at 2.71 and 2.97 Å, 2 In at 3.00 and 3.16 Å and 8 Sc at 3.27 to 3.46 Å", "Sc3": "3 Zn (2 at 2.87 and 1 at 2.93 Å), 2 In at 3.05 and 3.41 Å and 9 Sc at 3.36 to 3.56 Å", "Zn1": "1 Zn at 2.61 Å, 8 Sc (2 at 2.71, 4 at 2.89 and 2 at 2.93 Å) and 1 In at 3.19 Å", "Zn2": "1 Zn at 2.41 Å and 8 Sc (2 at 2.65, 4 at 2.87 and 2 at 2.97 Å)", "In1": "8 Sc (4 at 3.00 and 4 at 3.05 Å) and 2 Zn at 3.19 Å", "In2": "12 Sc (4 at 3.16, 4 at 3.20 and 4 at 3.41 Å) [icosahedron]"}, "lowest_mixture_of_other_formulas": [{"formula": "Sc3In", "space_group": "P6_3/mmc", "share_of_atoms": 0.444, "formation_energy_eV_per_atom": -0.382, "structure_is_from": "the Materials Project"}, {"formula": "Sc2Zn", "space_group": "Pnma", "share_of_atoms": 0.333, "formation_energy_eV_per_atom": -0.295, "structure_is_from": "OQMD"}, {"formula": "ScZn", "space_group": "Pm-3m", "share_of_atoms": 0.222, "formation_energy_eV_per_atom": -0.407, "structure_is_from": "the Materials Project"}], "energy_above_that_mixture_meV_per_atom": 58}, "notes_on_the_results": {"notes": ["No lower state came from starting with parallel or opposed spins."]}, "run_times": {"relaxation_and_ground_state": ["The learned potential PET-MAD, first guess at the structure, which DFT may not use (18 atoms): 12 s on 4 vCPUs (Intel Xeon).", "r²SCAN single point, 2 runs (18 atoms): 13 s (96 k-points, light settings) and 25 s (3×3×3 k-mesh, spin-polarised) on 4 vCPUs (AMD EPYC).", "r²SCAN single point, 10 runs: from 11 s to 77 s (both of those: 18 atoms, 96 k-points, spin-polarised, light settings) on 16 vCPUs (AMD EPYC), summing to 4.8 min.", "r²SCAN relaxation (18 atoms, 96 k-points, 7 steps): 37 s on 16 vCPUs (Intel Xeon).", "r²SCAN single point with band energies (18 atoms, 108 k-points, bands at 95 k-points): 22 s on 16 vCPUs (AMD EPYC).", "Together these used 96 vCPU-minutes."]}}